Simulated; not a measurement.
{"formula": "SbF5", "space_group": "C2/c", "property": "spin–orbit splittings at the band edges", "method": {"name": "r²SCAN with spin–orbit coupling", "program": "dft", "known_error": "In our tests on 11 semiconductors with no atom heavier than tellurium, r²SCAN's split-off energies were typically 5% under the measured ones (in Carrier and Wei, arXiv:cond-mat/0403409), while its gaps are usually too narrow, and its spin splittings have had only one test against measurement (Sakano et al., arXiv:1205.3005)."}, "notes": ["The bands, and so the gap, were made self-consistent with spin–orbit coupling, with no atom moved.", "The crystal has an inversion, which with time reversal keeps every level twofold, so no band's spins are split.", "Coordinates of k are in the reciprocal axes of the conventional cell.", "The remaining notes are on the crystal's structure and ground state.", "The gap of a halide in r²SCAN+rVV10 is typically 25 to 35% too narrow, by our tests."], "caution": "The crystal's structure or ground state is in some doubt; see the notes after the results.", "structure": {"cell": {"a": 9.496, "b": 4.891, "c": 7.557, "beta": 113.87}, "sites": [["Sb", "4a", 0, 0, 0], ["F", "4e", 0, 0.1543, 0.25], ["F", "8f", 0.0925, 0.314, 0.959], ["F", "8f", 0.1924, 0.1523, 0.6382]], "relaxed_in": "r²SCAN+rVV10", "starting_structure": "a calculated one from the Alexandria database"}, "values": {"r²SCAN_gap_without_the_coupling_eV": 4.81, "r²SCAN_gap_with_the_coupling_eV": 4.82, "valence_top_at": "zone-boundary point k = (0.5, 0.5, 0)", "conduction_bottom_at": "Γ", "valence_spin_splitting_meV": 0, "valence_spin_splitting_coefficient_α_eV_Å": 0, "conduction_spin_splitting_meV": 0, "conduction_spin_splitting_coefficient_α_eV_Å": 0}, "ground_state": {"method": "r²SCAN+rVV10", "program": "dft", "energy_above_hull_meV_per_atom": 0, "magnetic_order": "none"}, "notes_on_the_results": {"notes": ["Without the coupling, neither edge is a threefold level that lies clear of the other bands, so no split-off energy is given.", "The remaining notes are on the crystal's structure and ground state.", "The crystal's relaxation moved far from the starting structure."]}, "run_times": {"this_property": ["r²SCAN single point, 2 runs (12 atoms): 6 s (60 k-points) and 12 s (240 k-points) on 4 vCPUs (AMD EPYC).", "r²SCAN single point with band energies (12 atoms, 60 k-points, bands at 134 k-points): 7 s on 16 vCPUs (AMD EPYC).", "r²SCAN single point with band energies (12 atoms, 60 k-points, bands at 30 k-points): 8 s on 4 vCPUs (AMD EPYC).", "r²SCAN+SOC single point with band energies (12 atoms, 60 k-points, with a search for the band edges over many further k-points): 8 s on 16 vCPUs (AMD EPYC).", "Together these used 5.7 vCPU-minutes."]}}